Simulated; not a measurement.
{"series": "The 1/2⟨111⟩ 71° mixed dislocation, in its lowest form found, in bcc crystals", "what_changes": "the host", "about": "These values are gathered from the members' own records, and the series may have further members that aren't given here. A pair of members is compared in the methods that have both. The methods disagree on it if two put it in opposite orders, each by more than any stated margin, and it's otherwise too close to tell if one is within that margin. Signs are counted likewise. A percentage is null where the mean size is within the margin. Agreement between methods doesn't show that they're right.", "quantities": [{"quantity": "the excess energy in that array, in eV for each Å of line", "methods_and_checks": ["Plane-wave PAW DFT, on periodic arrays of dislocations 1 to 4 nm apart. PBEsol relaxed the structures, or RPBE those of Fe, Co and Ni, and the other methods are single points. Three cores were compared with electron micrographs, within a check that failed on semiconductors. r²SCAN makes Al's Lomer core compact, as seen. In PBEsol, Ti's prismatic edge is 7% too narrow, and the partials of Al's 60° dislocation are 24% too far apart (18–36% by other fits, with 30% allowed). Energies, bond lengths and all other cores, including every bcc one, are unchecked."], "members": [{"member": "Fe", "RPBE": 0.96, "r²SCAN": 0.959}, {"member": "V", "PBEsol": 0.554, "RPBE": 0.555}, {"member": "Mo", "PBEsol": 1.648, "r²SCAN": 1.678, "RPBE": 1.536}, {"member": "W", "PBEsol": 2.134, "r²SCAN": 2.205, "RPBE": 2.017}, {"member": "Nb", "PBEsol": 0.65, "r²SCAN": 0.588, "RPBE": 0.61}, {"member": "Ta", "PBEsol": 1.085, "r²SCAN": 1.076, "RPBE": 1.037}], "agreement": {"margin": 0.005, "r²SCAN against RPBE": {"on_each_member's_sign": {"agree": 5, "disagree": 0}, "on_each_pair's_order": {"agree": 10, "disagree": 0}, "mean_difference": 0.0692, "mean_absolute_difference_as_percent_of_the_mean_size": 6.4, "mean_absolute_difference_in_changes_between_members_as_percent_of_their_mean_size": 16.6}, "PBEsol against RPBE": {"on_each_member's_sign": {"agree": 5, "disagree": 0}, "on_each_pair's_order": {"agree": 10, "disagree": 0}, "mean_difference": 0.0632, "mean_absolute_difference_as_percent_of_the_mean_size": 5.5, "mean_absolute_difference_in_changes_between_members_as_percent_of_their_mean_size": 8.0}}}]}